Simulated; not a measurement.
{"formula": "Ba5Si4", "space_group": "C2/m", "property": "orbital make-up of the electronic states", "method": {"name": "r²SCAN, with Löwdin's projections of the states", "program": "our DFT code", "known_error": "In our tests on 61 crystals, our DFT code and VASP agreed within 0.05 eV on a centre and 1 point on a share nine times in ten, but another choice of orbitals often changes a share by 10 to 60% of itself, and typically moves a centre by 0.1 eV, or by 0.3 for an early metal's d and 0.7 for a metal's p."}, "notes": ["Our DFT code projects the states on free atoms' orbitals, made orthogonal by Löwdin's method, and our own script averages over energy, so counts and shares are approximate.", "A shell's centre is the mean energy of the middle 80% of its filled states, over all its element's atoms, and its marks are the means around their 10% and 90% points. Its count includes its share of the bonds, so a formally empty shell has one too.", "Energies are from the Fermi level, and states are counted down to −17 eV. A shell may have gaps between its marks, so its centre is a mean and needn't be a level. Weight in a distant band can pull a mark far out, and the centre too.", "Densities of states are of both spins, and are converged to about 5%, except beside narrow peaks and in dips. Those at the Fermi level are averaged over about 0.1 eV, so beside a steep edge they take in its tail.", "The rest of the states lies in shells that aren't named, such as most elements' outer s, or in no orbital, as between the atoms. Most metals' empty p shells aren't projected on, so their neighbours' counts and shares take in part of that weight.", "The empty d shell of Ba is projected on for the shares, and not for the counts.", "The d shell of Ba is wide enough to take in part of the neighbours' states, so its weight at the Fermi level can be too high.", "These states are calculated without spin–orbit coupling, which would split Ba 5p."], "structure": {"cell": {"a": 11.869, "b": 5.114, "c": 10.928, "beta": 114.25}, "sites": [["Ba", "2a", 0, 0, 0], ["Ba", "4i", 0.107, 0, 0.4049], ["Ba", "4i", 0.2451, 0, 0.8242], ["Si", "4i", 0.4072, 0, 0.3895], ["Si", "4i", 0.4493, 0, 0.1868]], "relaxed_in": "r²SCAN", "starting_structure": "a calculated one from the Alexandria database"}, "values": {"filled_shells": {"Ba 5p": {"electrons_per_atom": 6.0, "centre_eV": -14.18, "lower_mark_eV": -14.9, "upper_mark_eV": -13.8}, "Si 3p": {"electrons_per_atom": 3.8, "centre_eV": -1.89, "lower_mark_eV": -5.6, "upper_mark_eV": -0.7}}, "states_at_the_fermi_level_per_eV_per_atom": 0.23, "mean_states_per_eV_per_atom_in_ranges_from_the_fermi_level": {"−1.5 to 0 eV": 0.62, "−0.3 to 0 eV": 0.22, "0 to 0.3 eV": 0.45, "0 to 1.5 eV": 0.78}, "shares_at_the_fermi_level_percent": {"Ba 5d": 69, "Si 3p": 19, "the rest": 13}, "states_at_the_fermi_level_per_eV_per_atom_of_its_element": {"Ba 5d": 0.29, "Si 3p": 0.097}}, "ground_state": {"method": "r²SCAN", "program": "our DFT code", "energy_above_hull_meV_per_atom": 32, "magnetic_order": "none"}, "notes_on_the_results": {"notes": ["Within 1.5 eV of the Fermi level the density of states, per eV and atom and averaged over about 0.1 eV, is highest (1.20) at −0.75 eV. It stays above half of that from −1.33 to −0.48 eV. Within 1.5 eV of the Fermi level it is lowest (0.21) at −0.10 eV."]}, "run_times": {"this_property": ["Our DFT code, r²SCAN single point with density of states, 2 runs (9 atoms, 8×8×8 k-mesh, 15×15×15 k-mesh for the density of states): 88 s to 1.7 min each on 16 vCPUs (AMD EPYC).", "Of these, the runs added for the analysis of the shells (methods run: r²SCAN) used 27 vCPU-minutes.", "Of these, the runs added for the analysis of the Fermi level (methods run: r²SCAN) used 23 vCPU-minutes.", "A calculation may also rest on runs that weren't added for it."]}}